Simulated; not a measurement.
{"formula": "RaZn2Si2O7", "space_group": "Cmcm", "property": "spin–orbit splittings at the band edges", "method": {"name": "r²SCAN with spin–orbit coupling", "program": "dft", "known_error": "In our tests on 11 semiconductors with no atom heavier than tellurium, r²SCAN's split-off energies were typically 5% under the measured ones (in Carrier and Wei, arXiv:cond-mat/0403409), while its gaps are usually too narrow, and its spin splittings have had only one test against measurement (Sakano et al., arXiv:1205.3005)."}, "notes": ["The bands, and so the gap, were made self-consistent with spin–orbit coupling, with no atom moved.", "The crystal has an inversion, which with time reversal keeps every level twofold, so no band's spins are split.", "Coordinates of k are in the reciprocal axes of the conventional cell.", "The remaining notes are on the crystal's structure and ground state.", "Nearly all the compounds of Ra from which the hull is built are copies of like elements' compounds, so a missing competing phase is likelier than usual.", "The gap in r²SCAN is typically 20 to 30% too narrow, by our tests."], "structure": {"cell": {"a": 13, "b": 7.815, "c": 6.762}, "sites": [["Ra", "4c", 0, 0.2595, 0.25], ["Zn", "8e", 0.2291, 0, 0], ["Si", "8g", 0.1194, 0.7064, 0.25], ["O", "4c", 0, 0.6255, 0.25], ["O", "8g", 0.1919, 0.5337, 0.25], ["O", "16h", 0.1343, 0.1873, 0.549]], "relaxed_in": "r²SCAN", "starting_structure": "a guess, made by putting other elements into another crystal's structure, with its cell estimated from like compounds, by learned potentials and a fit to DFT's volumes"}, "values": {"r²SCAN_gap_without_the_coupling_eV": 3.78, "r²SCAN_gap_with_the_coupling_eV": 3.77, "valence_top_at": "zone-boundary point k = (1, 0, 0)", "conduction_bottom_at": "Γ", "valence_spin_splitting_meV": 0, "valence_spin_splitting_coefficient_α_eV_Å": 0, "conduction_spin_splitting_meV": 0, "conduction_spin_splitting_coefficient_α_eV_Å": 0}, "ground_state": {"method": "r²SCAN", "program": "dft", "energy_above_hull_meV_per_atom": 0, "magnetic_order": "none"}, "notes_on_the_results": {"notes": ["Without the coupling, neither edge is a threefold level that lies clear of the other bands, so no split-off energy is given."]}, "run_times": {"this_property": ["r²SCAN+SOC single point with band energies (24 atoms, 36 k-points, with a search for the band edges over many further k-points): 8.5 min on 16 vCPUs (Intel Xeon)."]}}